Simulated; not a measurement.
{"series": "A free film of Hf0.5Zr0.5O2 with faces that come from the fluorite cube's {111}, 8 layers of cations thick, at its crystal's own lattice, with 4 × (H2O taken up) on each face of the cell", "what_changes": "the phase and its face", "about": "These values are gathered from the members' own records, and the series may have further members that aren't given here. A pair of members is compared in the methods that have both. The methods disagree on it if two put it in opposite orders, each by more than any stated margin, and it's otherwise too close to tell if one is within that margin. Signs are counted likewise. A percentage is null where the mean size is within the margin. Agreement between methods doesn't show that they're right.", "quantities": [{"quantity": "the mean surface energy of its two faces, against free H2O at 0 K, in J/m²", "methods_and_checks": ["Single points, in VASP unless another code is named, on r²SCAN+rVV10 structures that the learned potential PET-MAD searched, at 0 K with static nuclei. One-shot HSE06 is HSE06's energy and levels on r²SCAN+rVV10's orbitals, without self-consistency. r²SCAN+rVV10's adsorption energies of water, with no vibrations, against 10 heats measured on oxides' powders: 39% off on average (our mark is 25%), and 10 are too large in size; the changes between them are 59% off (mark 50%), and 26 of 33 go the right way. This missed our marks. r²SCAN+rVV10's adsorption energies of water and ammonia, with no vibrations, against 6 from thermal desorption off single faces of TiO2 and MgO: 24% off on average (our mark is 25%), and 5 are too large in size; the changes between them are 40% off (mark 50%), and 6 of 6 go the right way. This met our marks. r²SCAN+rVV10's surface energies with water, against 7 measured on powders: 62% off on average (our mark is 25%), and 0 are too large in size; the changes between them are 92% off (mark 50%), and 13 of 17 go the right way. This missed our marks. A search with twice the effort, from another seed, found a lower form, by over 0.02 J/m², in 3 of 34 films with an ending or moved ions that keep their phase. The largest gain was 0.09 J/m², or 8% of their mean surface energy. The records give the forms so found, but a film with no such start may have missed as much."], "members": [{"member": "monoclinic (P2₁/c), (-111)", "note": "Some of its molecules are on no cation, and its levels depend on how those are turned, so they aren't compared.", "r²SCAN+rVV10": -0.398, "r²SCAN": -0.426, "PBEsol": -0.515, "LDA": -0.834, "one-shot HSE06": -0.303}, {"member": "monoclinic (P2₁/c), (111)", "r²SCAN+rVV10": -0.161, "r²SCAN": -0.194, "PBEsol": -0.236, "LDA": -0.524, "one-shot HSE06": -0.069}, {"member": "polar orthorhombic (Pca2₁), (111)", "note": "Its faces have over 11 μC/cm² of uncancelled charge. Some of its molecules are on no cation, and its levels depend on how those are turned, so they aren't compared."}, {"member": "tetragonal (P4₂/nmc), (101)", "note": "A film that we count as having left this phase is 0.09 J/m² lower in r²SCAN+rVV10.", "r²SCAN+rVV10": -0.288, "r²SCAN": -0.321, "PBEsol": -0.341, "LDA": -0.663, "one-shot HSE06": -0.179}], "agreement": {"margin": 0.02, "all methods": {"on_each_member's_sign": {"agree": 3, "disagree": 0}, "on_each_pair's_order": {"agree": 3, "disagree": 0}}, "r²SCAN against r²SCAN+rVV10": {"on_each_member's_sign": {"agree": 3, "disagree": 0}, "on_each_pair's_order": {"agree": 3, "disagree": 0}, "mean_difference": -0.0313, "mean_absolute_difference_as_percent_of_the_mean_size": 11.1, "mean_absolute_difference_in_changes_between_members_as_percent_of_their_mean_size": 2.1}, "PBEsol against r²SCAN+rVV10": {"on_each_member's_sign": {"agree": 3, "disagree": 0}, "on_each_pair's_order": {"agree": 3, "disagree": 0}, "mean_difference": -0.0817, "mean_absolute_difference_as_percent_of_the_mean_size": 28.9, "mean_absolute_difference_in_changes_between_members_as_percent_of_their_mean_size": 27.0}, "LDA against r²SCAN+rVV10": {"on_each_member's_sign": {"agree": 3, "disagree": 0}, "on_each_pair's_order": {"agree": 3, "disagree": 0}, "mean_difference": -0.391, "mean_absolute_difference_as_percent_of_the_mean_size": 138.6, "mean_absolute_difference_in_changes_between_members_as_percent_of_their_mean_size": 30.8}, "one-shot HSE06 against r²SCAN+rVV10": {"on_each_member's_sign": {"agree": 3, "disagree": 0}, "on_each_pair's_order": {"agree": 3, "disagree": 0}, "mean_difference": 0.0987, "mean_absolute_difference_as_percent_of_the_mean_size": 34.9, "mean_absolute_difference_in_changes_between_members_as_percent_of_their_mean_size": 7.2}}}, {"quantity": "the film's energy over the compound's usual crystal, against free H2O at 0 K, in meV per cation", "methods_and_checks": ["Single points, in VASP unless another code is named, on r²SCAN+rVV10 structures that the learned potential PET-MAD searched, at 0 K with static nuclei. One-shot HSE06 is HSE06's energy and levels on r²SCAN+rVV10's orbitals, without self-consistency. r²SCAN+rVV10's adsorption energies of water, with no vibrations, against 10 heats measured on oxides' powders: 39% off on average (our mark is 25%), and 10 are too large in size; the changes between them are 59% off (mark 50%), and 26 of 33 go the right way. This missed our marks. r²SCAN+rVV10's adsorption energies of water and ammonia, with no vibrations, against 6 from thermal desorption off single faces of TiO2 and MgO: 24% off on average (our mark is 25%), and 5 are too large in size; the changes between them are 40% off (mark 50%), and 6 of 6 go the right way. This met our marks. r²SCAN+rVV10's surface energies with water, against 7 measured on powders: 62% off on average (our mark is 25%), and 0 are too large in size; the changes between them are 92% off (mark 50%), and 13 of 17 go the right way. This missed our marks. A search with twice the effort, from another seed, found a lower form, by over 0.02 J/m², in 3 of 34 films with an ending or moved ions that keep their phase. The largest gain was 0.09 J/m², or 8% of their mean surface energy. The records give the forms so found, but a film with no such start may have missed as much."], "members": [{"member": "monoclinic (P2₁/c), (-111)", "note": "Some of its molecules are on no cation, and its levels depend on how those are turned, so they aren't compared.", "r²SCAN+rVV10": -68.3, "r²SCAN": -73.1, "PBEsol": -88.4, "LDA": -143.1, "one-shot HSE06": -52.0}, {"member": "monoclinic (P2₁/c), (111)", "r²SCAN+rVV10": -30.7, "r²SCAN": -37.1, "PBEsol": -45.1, "LDA": -100.1, "one-shot HSE06": -13.1}, {"member": "polar orthorhombic (Pca2₁), (111)", "note": "Its faces have over 11 μC/cm² of uncancelled charge. Some of its molecules are on no cation, and its levels depend on how those are turned, so they aren't compared.", "r²SCAN+rVV10": 24.1, "r²SCAN": 31.5, "PBEsol": 21.3, "LDA": -46.5, "one-shot HSE06": 63.1}, {"member": "tetragonal (P4₂/nmc), (101)", "note": "A film that we count as having left this phase is 0.09 J/m² lower in r²SCAN+rVV10.", "r²SCAN+rVV10": 44.3, "r²SCAN": 57.7, "PBEsol": 46.7, "LDA": -31.9, "one-shot HSE06": 94.4}], "agreement": {"margin": 3.0, "all methods": {"on_each_member's_sign": {"agree": 2, "disagree": 2}, "on_each_pair's_order": {"agree": 6, "disagree": 0}}, "r²SCAN against r²SCAN+rVV10": {"on_each_member's_sign": {"agree": 4, "disagree": 0}, "on_each_pair's_order": {"agree": 6, "disagree": 0}, "mean_difference": 2.4, "mean_absolute_difference_as_percent_of_the_mean_size": 19.1, "mean_absolute_difference_in_changes_between_members_as_percent_of_their_mean_size": 18.2}, "PBEsol against r²SCAN+rVV10": {"on_each_member's_sign": {"agree": 4, "disagree": 0}, "on_each_pair's_order": {"agree": 6, "disagree": 0}, "mean_difference": -8.73, "mean_absolute_difference_as_percent_of_the_mean_size": 23.7, "mean_absolute_difference_in_changes_between_members_as_percent_of_their_mean_size": 20.1}, "LDA against r²SCAN+rVV10": {"on_each_member's_sign": {"agree": 2, "disagree": 2}, "on_each_pair's_order": {"agree": 6, "disagree": 0}, "mean_difference": -72.8, "mean_absolute_difference_as_percent_of_the_mean_size": 173.8, "mean_absolute_difference_in_changes_between_members_as_percent_of_their_mean_size": 6.3}, "one-shot HSE06 against r²SCAN+rVV10": {"on_each_member's_sign": {"agree": 4, "disagree": 0}, "on_each_pair's_order": {"agree": 6, "disagree": 0}, "mean_difference": 30.8, "mean_absolute_difference_as_percent_of_the_mean_size": 73.5, "mean_absolute_difference_in_changes_between_members_as_percent_of_their_mean_size": 31.3}}}, {"quantity": "the film's gap, in eV", "methods_and_checks": ["Single points, in VASP unless another code is named, on r²SCAN+rVV10 structures that the learned potential PET-MAD searched, at 0 K with static nuclei. One-shot HSE06 is HSE06's energy and levels on r²SCAN+rVV10's orbitals, without self-consistency. The crystals' ionisation energies in HSE06, one-shot or self-consistent, against 9 from photoemission on oxides and GaN: 7% off on average (our mark is 10%), and 3 are too large in size; the changes between them are 71% off (mark 50%), and 24 of 27 go the right way. This missed our marks. A search with twice the effort, from another seed, found a lower form, by over 0.02 J/m², in 3 of 34 films with an ending or moved ions that keep their phase. The largest gain was 0.09 J/m², or 8% of their mean surface energy. The records give the forms so found, but a film with no such start may have missed as much. With hydrogen on the faces, the levels depend on which of several nearly tied arrangements is lowest. In 33 of our first 94 watered films with several forms, those within 0.1 eV of each other differed by over 0.5 eV in the vacuum's step, and by up to 1.9 eV, or 30% of an ionisation energy. One-shot gaps are wider than self-consistent ones by 10% in TiO2, 32% in CeO2, and within 5% of them in our other compounds that had both."], "members": [{"member": "monoclinic (P2₁/c), (-111)", "note": "Some of its molecules are on no cation, and its levels depend on how those are turned, so they aren't compared."}, {"member": "monoclinic (P2₁/c), (111)", "r²SCAN+rVV10": 4.32, "one-shot HSE06": 5.5}, {"member": "polar orthorhombic (Pca2₁), (111)", "note": "Its faces have over 11 μC/cm² of uncancelled charge. Some of its molecules are on no cation, and its levels depend on how those are turned, so they aren't compared."}, {"member": "tetragonal (P4₂/nmc), (101)", "note": "A film that we count as having left this phase is 0.09 J/m² lower in r²SCAN+rVV10.", "r²SCAN+rVV10": 4.77, "one-shot HSE06": 5.55}], "agreement": {"margin": 0.05, "one-shot HSE06 against r²SCAN+rVV10": {"on_each_member's_sign": {"agree": 2, "disagree": 0}, "on_each_pair's_order": {"agree": 0, "disagree": 0, "too_close_to_tell": 1}, "mean_difference": 0.98, "mean_absolute_difference_as_percent_of_the_mean_size": 21.6, "mean_absolute_difference_in_changes_between_members_as_percent_of_their_mean_size": 88.9}}}, {"quantity": "the crystal's ionisation energy through the film's faces, as their mean, in eV", "methods_and_checks": ["Single points, in VASP unless another code is named, on r²SCAN+rVV10 structures that the learned potential PET-MAD searched, at 0 K with static nuclei. One-shot HSE06 is HSE06's energy and levels on r²SCAN+rVV10's orbitals, without self-consistency. The crystals' ionisation energies in HSE06, one-shot or self-consistent, against 9 from photoemission on oxides and GaN: 7% off on average (our mark is 10%), and 3 are too large in size; the changes between them are 71% off (mark 50%), and 24 of 27 go the right way. This missed our marks. A search with twice the effort, from another seed, found a lower form, by over 0.02 J/m², in 3 of 34 films with an ending or moved ions that keep their phase. The largest gain was 0.09 J/m², or 8% of their mean surface energy. The records give the forms so found, but a film with no such start may have missed as much. With hydrogen on the faces, the levels depend on which of several nearly tied arrangements is lowest. In 33 of our first 94 watered films with several forms, those within 0.1 eV of each other differed by over 0.5 eV in the vacuum's step, and by up to 1.9 eV, or 30% of an ionisation energy. One-shot gaps are wider than self-consistent ones by 10% in TiO2, 32% in CeO2, and within 5% of them in our other compounds that had both."], "members": [{"member": "monoclinic (P2₁/c), (-111)", "note": "Some of its molecules are on no cation, and its levels depend on how those are turned, so they aren't compared."}, {"member": "monoclinic (P2₁/c), (111)", "r²SCAN+rVV10": 6.37, "one-shot HSE06": 7.1}, {"member": "polar orthorhombic (Pca2₁), (111)", "note": "Its faces have over 11 μC/cm² of uncancelled charge. Some of its molecules are on no cation, and its levels depend on how those are turned, so they aren't compared."}, {"member": "tetragonal (P4₂/nmc), (101)", "note": "A film that we count as having left this phase is 0.09 J/m² lower in r²SCAN+rVV10.", "r²SCAN+rVV10": 5.8, "one-shot HSE06": 6.5}], "agreement": {"margin": 0.05, "one-shot HSE06 against r²SCAN+rVV10": {"on_each_member's_sign": {"agree": 2, "disagree": 0}, "on_each_pair's_order": {"agree": 1, "disagree": 0}, "mean_difference": 0.715, "mean_absolute_difference_as_percent_of_the_mean_size": 11.8, "mean_absolute_difference_in_changes_between_members_as_percent_of_their_mean_size": 5.3}}}, {"quantity": "the energy of the change from the bare film, against free H2O at 0 K, in eV for each (H2O taken up)", "methods_and_checks": ["Single points, in VASP unless another code is named, on r²SCAN+rVV10 structures that the learned potential PET-MAD searched, at 0 K with static nuclei. One-shot HSE06 is HSE06's energy and levels on r²SCAN+rVV10's orbitals, without self-consistency. r²SCAN+rVV10's adsorption energies of water, with no vibrations, against 10 heats measured on oxides' powders: 39% off on average (our mark is 25%), and 10 are too large in size; the changes between them are 59% off (mark 50%), and 26 of 33 go the right way. This missed our marks. r²SCAN+rVV10's adsorption energies of water and ammonia, with no vibrations, against 6 from thermal desorption off single faces of TiO2 and MgO: 24% off on average (our mark is 25%), and 5 are too large in size; the changes between them are 40% off (mark 50%), and 6 of 6 go the right way. This met our marks. r²SCAN+rVV10's surface energies with water, against 7 measured on powders: 62% off on average (our mark is 25%), and 0 are too large in size; the changes between them are 92% off (mark 50%), and 13 of 17 go the right way. This missed our marks. A search with twice the effort, from another seed, found a lower form, by over 0.02 J/m², in 3 of 34 films with an ending or moved ions that keep their phase. The largest gain was 0.09 J/m², or 8% of their mean surface energy. The records give the forms so found, but a film with no such start may have missed as much."], "members": [{"member": "monoclinic (P2₁/c), (-111)", "note": "Some of its molecules are on no cation, and its levels depend on how those are turned, so they aren't compared.", "r²SCAN+rVV10": -1.253, "r²SCAN": -1.112, "PBEsol": -1.125, "LDA": -1.492, "one-shot HSE06": -0.949}, {"member": "monoclinic (P2₁/c), (111)", "r²SCAN+rVV10": -1.38, "r²SCAN": -1.225, "PBEsol": -1.204, "LDA": -1.609, "one-shot HSE06": -1.041}, {"member": "polar orthorhombic (Pca2₁), (111)", "note": "Its faces have over 11 μC/cm² of uncancelled charge. Some of its molecules are on no cation, and its levels depend on how those are turned, so they aren't compared.", "r²SCAN+rVV10": -1.302, "r²SCAN": -1.155, "PBEsol": -1.155, "LDA": -1.552, "one-shot HSE06": -0.985}, {"member": "tetragonal (P4₂/nmc), (101)", "note": "A film that we count as having left this phase is 0.09 J/m² lower in r²SCAN+rVV10.", "r²SCAN+rVV10": -1.264, "r²SCAN": -1.124, "PBEsol": -1.095, "LDA": -1.479, "one-shot HSE06": -0.954}], "agreement": {"margin": 0.03, "all methods": {"on_each_member's_sign": {"agree": 4, "disagree": 0}, "on_each_pair's_order": {"agree": 4, "disagree": 0, "too_close_to_tell": 2}}, "r²SCAN against r²SCAN+rVV10": {"on_each_member's_sign": {"agree": 4, "disagree": 0}, "on_each_pair's_order": {"agree": 5, "disagree": 0, "too_close_to_tell": 1}, "mean_difference": 0.146, "mean_absolute_difference_as_percent_of_the_mean_size": 11.2, "mean_absolute_difference_in_changes_between_members_as_percent_of_their_mean_size": 12.2}, "PBEsol against r²SCAN+rVV10": {"on_each_member's_sign": {"agree": 4, "disagree": 0}, "on_each_pair's_order": {"agree": 4, "disagree": 0, "too_close_to_tell": 2}, "mean_difference": 0.155, "mean_absolute_difference_as_percent_of_the_mean_size": 11.9, "mean_absolute_difference_in_changes_between_members_as_percent_of_their_mean_size": 39.6}, "LDA against r²SCAN+rVV10": {"on_each_member's_sign": {"agree": 4, "disagree": 0}, "on_each_pair's_order": {"agree": 5, "disagree": 0, "too_close_to_tell": 1}, "mean_difference": -0.233, "mean_absolute_difference_as_percent_of_the_mean_size": 17.9, "mean_absolute_difference_in_changes_between_members_as_percent_of_their_mean_size": 27.4}, "one-shot HSE06 against r²SCAN+rVV10": {"on_each_member's_sign": {"agree": 4, "disagree": 0}, "on_each_pair's_order": {"agree": 5, "disagree": 0, "too_close_to_tell": 1}, "mean_difference": 0.318, "mean_absolute_difference_as_percent_of_the_mean_size": 24.4, "mean_absolute_difference_in_changes_between_members_as_percent_of_their_mean_size": 26.7}}}, {"quantity": "the mean surface stress, in N/m", "methods_and_checks": ["Single points, in VASP unless another code is named, on r²SCAN+rVV10 structures that the learned potential PET-MAD searched, at 0 K with static nuclei. One-shot HSE06 is HSE06's energy and levels on r²SCAN+rVV10's orbitals, without self-consistency. It hasn't been checked against measurements. A search with twice the effort, from another seed, found a lower form, by over 0.02 J/m², in 3 of 34 films with an ending or moved ions that keep their phase. The largest gain was 0.09 J/m², or 8% of their mean surface energy. The records give the forms so found, but a film with no such start may have missed as much."], "members": [{"member": "monoclinic (P2₁/c), (-111)", "note": "Some of its molecules are on no cation, and its levels depend on how those are turned, so they aren't compared.", "r²SCAN+rVV10": 1.43}, {"member": "monoclinic (P2₁/c), (111)", "r²SCAN+rVV10": 0.34}, {"member": "polar orthorhombic (Pca2₁), (111)", "note": "Its faces have over 11 μC/cm² of uncancelled charge. Some of its molecules are on no cation, and its levels depend on how those are turned, so they aren't compared."}, {"member": "tetragonal (P4₂/nmc), (101)", "note": "A film that we count as having left this phase is 0.09 J/m² lower in r²SCAN+rVV10.", "r²SCAN+rVV10": -0.26}]}]}